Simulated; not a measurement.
{"formula": "Ti4O7", "space_group": "P-1", "property": "relaxed structure and ground state", "method": {"name": "r²SCAN+D4", "program": "dft", "in_general": "The crystal is relaxed with density functional theory in a plane-wave PAW code, using r²SCAN+D4, with spin. That is r²SCAN, a meta-GGA functional, with the D4 correction for dispersion forces. DFT starts from a learned potential's guess (PET-MAD or PET-OMat) where that lies near the starting structure, and from the starting structure too where the guess goes far. A few collinear magnetic orders are tried wherever a moment survives, and the relaxation keeps the starting symmetry unless such an order lowers it. All this is at 0 K, for perfectly ordered crystals, without zero-point energy, spin–orbit coupling or a Hubbard U. D4 adds an attraction between pairs of atoms, whose strength goes by their elements, their numbers of neighbours and their estimated charges, and a term for triples. For many elements the pairs' strength can change abruptly with the number of neighbours, which put steps of up to 40 meV per atom in the energies of their measured crystals as we scaled the cells. Such steps turned up with Be, Na, Mg, K, Ca, Cr, Mn, Fe, Co, Ni, Rb, Sr, Tc, Ru, Pd, In, Sn, Cs, Ba, Eu, Re, Os, Tl and Pb, though seldom with some of them. Smaller ones, of up to about 7 meV per atom, also turned up with some of the other elements, most often Mo and W.", "caveats": ["The ground state's runs didn't search the filling of the open d or f shell, so a state of lower energy, perhaps with a gap, may have been missed."]}, "structure": {"cell": {"a": 5.579, "b": 6.904, "c": 7.092, "alpha": 64.19, "beta": 71.15, "gamma": 74.94}, "sites": [["Ti", "2i", 0.1776, 0.1019, 0.2598], ["Ti", "2i", 0.1942, 0.0998, 0.7601], ["Ti", "2i", 0.2771, 0.6274, 0.5911], ["Ti", "2i", 0.2882, 0.6296, 0.0869], ["O", "2i", 0.0278, 0.1704, 0.5224], ["O", "2i", 0.0871, 0.3834, 0.7642], ["O", "2i", 0.1751, 0.7796, 0.7995], ["O", "2i", 0.2055, 0.9464, 0.0657], ["O", "2i", 0.3537, 0.336, 0.0855], ["O", "2i", 0.3938, 0.5309, 0.347], ["O", "2i", 0.4627, 0.8958, 0.3706]], "relaxed_in": "r²SCAN+D4", "starting_structure": "a measured one from the Crystallography Open Database", "before_relaxation": {"space_group": "P-1", "cell": {"a": 5.594, "b": 6.913, "c": 7.13, "alpha": 64.09, "beta": 70.98, "gamma": 75.32}, "sites": [["Ti", "2i", 0.1813, 0.0987, 0.2582], ["Ti", "2i", 0.1875, 0.1005, 0.7573], ["Ti", "2i", 0.2826, 0.6281, 0.5915], ["Ti", "2i", 0.2828, 0.6319, 0.0892], ["O", "2i", 0.0271, 0.1692, 0.5218], ["O", "2i", 0.0862, 0.3862, 0.7631], ["O", "2i", 0.1762, 0.7792, 0.8001], ["O", "2i", 0.2091, 0.9468, 0.0622], ["O", "2i", 0.3536, 0.3404, 0.083], ["O", "2i", 0.3915, 0.5318, 0.3456], ["O", "2i", 0.4602, 0.8956, 0.373]]}}, "values": {"volume_Å3_per_atom": 10.47, "density_g_per_cm3": 4.37, "formation_energy_eV_per_atom": -3.322, "band_gap_eV": 0.0, "magnetic_order": "antiferromagnetic", "net_spin_moment_μB_per_formula_unit": 0.0, "largest_atomic_spin_moment_μB": 0.36}, "measured": ["Measured at an unlisted temperature: a = 5.594 Å, b = 6.913 Å, c = 7.130 Å, α = 64.09°, β = 70.98° and γ = 75.32° (Hodeau and Marezio, Journal of Solid State Chemistry, 1979; COD 1008049). The relaxed volume is 0.9% smaller. In the measured cell, the relaxed fractional coordinates put every atom within 0.05 Å of its measured place."], "notes_on_the_results": {"notes": ["Relaxed Ti₄O₇: space group P-1, 22 atoms in the primitive cell, 10.47 Å³ per atom, 4.37 g/cm³", "Neighbours: Ti1, Ti2, Ti3 and Ti4 have 6 O at 1.84 to 2.20 Å [TiO₆ octahedron, uneven bonds, angles 76 to 105°]. O1, O3 and O4 have 4 Ti at 1.97 to 2.20 Å. O2, O5 and O6 have 3 Ti at 1.85 to 2.02 Å. O7 has 3 Ti (1 at 1.84, 1 at 1.96 and 1 at 2.09 Å). The shortest Ti–Ti distance is 2.85 Å.", "Formation energy: −3.322 eV per atom, from ω-Ti (space group P6/mmm; r²SCAN+D4 puts this form 18 meV per atom lower than hcp Ti) and O₂ molecules.", "Magnetism: antiferromagnetic, with no net moment. Spins are parallel out to 2.93 Å, and opposed in all of the Ti1–Ti3 pairs at 3.12 Å and in all of the Ti1–Ti1 pairs at 3.23 Å. The moments within atomic spheres, whose radii are about 0.4 of each atom's shortest bond and so grow with it, are Ti1 ±0.27, Ti2 ±0.09, Ti3 ±0.35, Ti4 ±0.36 μB.", "This is the lowest state found from 46 collinear starts. On the structure relaxed from parallel spins, rougher runs with fewer k-points give the states these energies in meV per magnetic atom, by the share of pairs that are opposed: this order (none of Ti3–Ti3 at 2.94 Å, all of Ti1–Ti3 at 3.13 Å, none of Ti3–Ti4 at 3.47 Å, none of Ti1–Ti4 at 3.54 Å, none of Ti3–Ti4 at 3.55 Å and all of Ti1–Ti4 at 3.80 Å), −3.8; parallel, 0; all of Ti3–Ti3 at 2.94 Å, all of Ti1–Ti3 at 3.13 Å, none of Ti3–Ti4 at 3.47 Å, none of Ti1–Ti4 at 3.54 Å, half of Ti3–Ti4 at 3.55 Å and none of Ti1–Ti4 at 3.80 Å, +2.5. With each relaxed and with the full k-points, this state lies 4.7 meV per magnetic atom below parallel spins. The list leaves out further states, from +2.9 up. The atoms that count as magnetic here are 3/4 of the Ti.", "Band gap (r²SCAN+D4): none, as the valence and conduction bands overlap, by at least 0.10 eV. The density of states at the Fermi level, averaged over about 0.1 eV, is 0.25 per eV per atom."]}, "run_times": {"this_calculation": ["The learned potential PET-MAD, first guess at the structure, which DFT may not use (22 atoms): 12 s on 4 vCPUs (AMD EPYC).", "r²SCAN+D4 single point, 54 runs: from 8 s (22 atoms, 96 k-points, light settings) to 7.2 min (44 atoms, 48 k-points, spin-polarised, light settings) on 16 vCPUs, summing to 70 min.", "r²SCAN+D4 relaxation, 4 runs (spin-polarised): from 3.2 min (22 atoms, 175 k-points, 11 steps) to 23 min (44 atoms, 90 k-points, 8 steps) on 16 vCPUs, summing to 43 min.", "r²SCAN+D4 single point with band energies, 3 runs (44 atoms, 224 k-points, spin-polarised): from 4.1 min (bands at 30 k-points) to 12 min (bands at 286 k-points) on 16 vCPUs (Intel Xeon), summing to 21 min.", "Together these used 36 vCPU-hours."]}}